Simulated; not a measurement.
{"formula": "La2Rh3Ga5", "space_group": "Ibam", "property": "optical response and colour of a metal", "method": {"name": "r²SCAN", "program": "dft", "known_error": "In our tests on 21 metals, its reflectance near 633 nm missed the measured one by 4 percentage points in the median, but by 19 to 28 in copper, TiN and AuAl₂, and in an earlier test by 38 in VN."}, "notes": ["The spectrum is that of independent particles, without local fields or spin–orbit coupling. The free electrons' damping isn't calculated, but taken as 0.1 eV. The transitions between bands are smeared by 0.1 eV, and their lifetimes, which would smooth peaks and dips, are left out.", "A reflectance is a flat surface's at normal incidence, and the colour is that of its mirror reflection in daylight. They and ε are means over polarisations. The film is free-standing and has that mean ε, and the sunlight is AM1.5G. The sphere is far smaller than the wavelength, and a value for a range is a mean over photon energy.", "r²SCAN misplaces the f levels of La, so the transitions from or to them are unreliable.", "The lowest plasmon is taken as the first energy at which ε₁ rises through zero with an ε₂ under 2, or under 5 if that zero is sharp. The strongest peak of energy loss can lie far higher. Over 8 eV ε₁ often grazes zero, so the plasmon can be many eV wide, and another zero could have counted. Its energy hasn't been tested against measurement."], "structure": {"cell": {"a": 10.197, "b": 12.787, "c": 5.802}, "sites": [["La", "8j", 0.2257, 0.3635, 0], ["Rh", "4a", 0, 0, 0.25], ["Rh", "8j", 0.0967, 0.6448, 0], ["Ga", "4b", 0.5, 0, 0.25], ["Ga", "8g", 0, 0.2089, 0.25], ["Ga", "8j", 0.1637, 0.0932, 0]], "relaxed_in": "r²SCAN", "starting_structure": "a calculated one from the Alexandria database"}, "values": {"unscreened_plasma_energy_of_free_electrons_eV": 2.52, "least_unscreened_plasma_energy_over_polarisations_eV": 2.17, "polarisation_of_plasmon_and_onset": "along c", "lowest_plasmon_eV": 13.62, "interband_onset_eV": null, "reflectance_percent": {"450 nm": 45, "550 nm": 46, "633 nm": 52, "650 nm": 52}, "permittivity_at_633_nm": {"ε1": -1.1, "ε2": 17}, "interband_ε2": {"0.5 eV": 66, "0.75 eV": 45, "1 eV": 38, "1.25 eV": 27, "1.5 eV": 23, "2 eV": 16, "3 eV": 13, "5 eV": 8.8}, "plasmonic_quality_−ε1/ε2_at_633_nm": 0.06, "colour_CIELAB": {"L*": 74, "a*": 4, "b*": 3, "C*": 5}, "sunlight_absorbed_by_an_opaque_piece_percent": 45, "daylight_through_a_10_nm_film_percent": 31, "width_of_hyperbolic_range_eV": 0.0, "absorption_of_a_small_sphere_in_water_um2_per_um3": {"400 to 700 nm": 17, "700 to 1350 nm": 5.8}, "mean_interband_ε2_from_800_to_2500_nm": 37}, "ground_state": {"method": "r²SCAN", "program": "dft", "energy_above_hull_meV_per_atom": 0, "magnetic_order": "none"}, "notes_on_the_results": {"notes": ["The free electrons' plasma energy is 2.52 eV (2.2 along a, 2.5 along b and 2.8 along c). The plasmon is given for light polarised along c, where the crystal conducts best. That polarisation's ε₁ first rises through zero at 0.67 eV, but with an ε₂ of 45 that is too damped to count as a plasmon. The lowest zero that is sharp, or has little loss, is the plasmon at 13.62 eV.", "For light polarised along c, the ε₂ of the transitions between bands is already over 1 at 0.3 eV, the lowest energy that is looked at, so no onset is given. A clear window, in which it stays under 1 just above the plasmon, is looked for only where the plasmon lies under 5 eV.", "At 633 nm, by axis, ε is −1.6 + 16i along a, 0.54 + 15i along b and −2.2 + 19i along c. Depending on the polarisation, it reflects 52% along a, 48% along b and 55% along c, a contrast of 7 points.", "The absorption of a small sphere of it in water has no strong, clear peak between 0.5 and 5 eV, but rises to 55 μm² per μm³ by 5 eV. The sphere's plasmon needs ε₁ near −3.5 and a small ε₂.", "From 0.49 eV to 1.38 eV, ε₁ is negative for one polarisation and positive for another, and that is the widest of several such stretches. But to count as hyperbolic it has to be larger in size than ε₂ in both, and no such range is 0.05 eV wide. Within that stretch it comes nearest at 1.25 eV, where ε is −2.4 + 29i along a, −5.9 + 22i along b and 2.4 + 30i along c."]}, "run_times": {"this_property": ["r²SCAN single point with independent-particle optics (20 atoms, 192 k-points, 96-point k-mesh for the optics, 327 bands, k·p interpolation between the k-points): 91 s on 16 vCPUs (AMD EPYC)."]}}